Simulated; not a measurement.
{"formula": "Mg2TeS4", "space_group": "Fdd2", "property": "elastic stiffness", "method": {"name": "r²SCAN, from the stresses under strains of about 1% with the atoms relaxed, at 0 K", "program": "dft", "known_error": "In our tests of r²SCAN on semiconductors and insulators without moments, the bulk modulus was typically 6% from the measured one (167 crystals), and the shear modulus 4%, mostly too high (57)."}, "notes": ["The constants are the independent ones, in Voigt's notation, with x along a and y in the plane of a and b.", "The first three moduli are a polycrystal's, as Hill's means of Reuss's and Voigt's bounds, and they give the sound speeds and the Debye temperature. The hydrostatic bulk modulus is a single crystal's, in the limit of zero pressure. The minimum conductivity is Cahill's estimate of what vibrations alone would carry in the same solid fully disordered, at high temperature, and isn't the crystal's.", "An elastically stable crystal can still have unstable vibrations.", "The values leave out spin–orbit coupling.", "The remaining notes are on the crystal's structure and ground state.", "The gap in r²SCAN is typically 20 to 30% too narrow, by our tests.", "With spin–orbit coupling a gap in r²SCAN is usually too narrow, so it needn't be nearer the real one than the gap without."], "values": {"bulk_modulus_GPa": 47.0, "shear_modulus_GPa": 20.1, "young_modulus_GPa": 52.7, "poisson_ratio": 0.31, "elastically_stable": true, "elastic_constants_GPa": {"C11": 73.2, "C12": 13.0, "C13": 44.2, "C22": 75.3, "C23": 50.2, "C33": 93.3, "C44": 23.4, "C55": 20.3, "C66": 17.5}, "density_g_per_cm3": 3.35, "hydrostatic_bulk_modulus_GPa": 43.4, "bulk_modulus_bounds_GPa": [43.4, 50.7], "shear_modulus_bounds_GPa": [18.9, 21.2], "universal_anisotropy_index": 0.77, "bulk_over_shear_modulus": 2.35, "young_moduli_along_x_y_z_GPa": [49.9, 46.1, 42.0], "linear_compressibilities_along_x_y_z_per_TPa": [12.6, 12.4, -1.93], "longitudinal_sound_speed_km_per_s": 4.7, "transverse_sound_speed_km_per_s": 2.45, "mean_sound_speed_km_per_s": 2.74, "debye_temperature_K": 293, "minimum_lattice_thermal_conductivity_W_per_m_K": 0.69}, "structure": {"cell": {"a": 12.278, "b": 13.174, "c": 7.473}, "sites": [["Mg", "16b", 0.026, 0.245, 0], ["Te", "8a", 0, 0, 0.2184], ["S", "16b", 0.1126, 0.3324, 0.2686], ["S", "16b", 0.122, 0.3379, 0.7459]], "relaxed_in": "r²SCAN", "starting_structure": "a calculated one from the Alexandria database"}, "ground_state": {"method": "r²SCAN", "program": "dft", "energy_above_hull_meV_per_atom": 92, "magnetic_order": "none"}, "run_times": {"this_property": ["r²SCAN relaxation in a fixed cell for the elastic constants, 7 runs (14 atoms, 4×4×4 k-mesh): from 12 s (5 steps) to 23 s (8 steps) on 16 vCPUs (AMD EPYC), summing to 2.3 min."]}}